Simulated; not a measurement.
{"formula": "NaNi2P3O10", "space_group": "P2_1/m", "property": "magnetic ground state among collinear orders", "method": {"name": "r²SCAN+U (U = 2.4 eV on Ni)", "program": "dft", "known_error": "On oxides and halides with a U in our tests, it told rightly whether a magnet has a net moment or is an antiferromagnet in 158 of 184, missed measured ordered moments by 0.3 μB on average, and gave an order to 10 of 11 that really have none. Its competing phases and elements may have used any of our builds. Put on one zero, their energies agreed within 0.13 meV per atom in nine of ten, but about one magnetic run in fifty ended in another state."}, "notes": ["The moments are spins alone, and a site's is that within a sphere whose radius is about 0.4 of its atom's shortest bond.", "A label such as O6 counts that element's sites, in the structure's order.", "In our tests on oxides of divalent Mn or Ni, the gap in r²SCAN with a U was mostly too narrow, by up to 1.8 eV."], "caution": "Some of these results are doubtful; see the notes after them.", "structure": {"cell": {"a": 4.668, "b": 8.422, "c": 8.958, "beta": 97.99}, "sites": [["Na", "2a", 0, 0, 0], ["Ni", "4f", 0.0456, 0.0713, 0.3428], ["P", "2e", 0.3355, 0.25, 0.8143], ["P", "2e", 0.4817, 0.25, 0.1535], ["P", "2e", 0.6065, 0.25, 0.5375], ["O", "2e", 0.2967, 0.25, 0.4566], ["O", "2e", 0.5344, 0.25, 0.9755], ["O", "2e", 0.5889, 0.25, 0.7147], ["O", "2e", 0.7961, 0.25, 0.2306], ["O", "4f", 0.166, 0.0992, 0.7961], ["O", "4f", 0.2302, 0.5983, 0.49], ["O", "4f", 0.3206, 0.0991, 0.1788]], "relaxed_in": "r²SCAN+U (U = 2.4 eV on Ni)", "starting_structure": "a calculated one from the Materials Project"}, "values": {"magnetic_order": "antiferromagnetic", "kind_of_order_is_decided_in_this_method": true, "net_moment_μB_per_formula_unit": 0.0, "site_moments_μB": {"Ni": [1.75, -1.75], "O6": [0.04, -0.04]}, "list_of_orders": [{"order": "spins opposed in all of the Ni–Ni pairs at 3.01 Å, none at 3.15 Å, none at 4.67 Å and all at 6.21 Å", "energy_meV_per_magnetic_atom": -1.6}, {"order": "spins opposed in none of the Ni–Ni pairs at 3.01 Å, none at 3.15 Å, all at 4.67 Å and none at 6.21 Å", "energy_meV_per_magnetic_atom": -1.6}, {"order": "the ground state's order (spins opposed in all of the Ni–Ni pairs at 3.01 Å, none at 3.15 Å, none at 4.67 Å and none at 6.21 Å)", "energy_meV_per_magnetic_atom": -1.5}, {"order": "spins opposed in none of the Ni–Ni pairs at 3.01 Å, none at 3.15 Å, all at 4.67 Å and all at 6.21 Å", "energy_meV_per_magnetic_atom": -1.5}, {"order": "parallel spins", "energy_meV_per_magnetic_atom": 0}]}, "ground_state": {"method": "r²SCAN+U", "program": "dft", "energy_above_hull_meV_per_atom": 2}, "notes_on_the_results": {"notes": ["By their coarse meshes of k-points, the list's energies can be several meV off.", "Spins are opposed in all of the Ni–Ni pairs at 3.01 Å and in none at 3.15 Å. The spins form (010) layers 1.2 to 3.0 Å apart, two up and two down.", "This is the lowest state found from 18 collinear starts. The list's distances and energies, per Ni, are from rougher runs with fewer k-points, on the structure relaxed from parallel spins. With the full k-points, and relaxed only where that promised a gain, this state lies 1.5 meV per Ni below parallel spins. Relaxing this order promised next to no gain, so its structure is the one to which the parallel start relaxed. The list leaves out further states, from −0.4 up."]}}